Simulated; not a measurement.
{"formula": "NaGdCl4", "space_group": "P-1", "property": "electric field gradients and quadrupole couplings", "method": {"name": "r²SCAN+rVV10", "program": "dft", "known_error": "In our tests on 74 crystals, none a known magnet or with a U, 83 quadrupole couplings lay typically 10% from the measured ones, but small ones can be far off, and in four salts with nearly degenerate d orbitals Fe's Mössbauer splittings were mostly 1.6 to 3 times too large."}, "notes": ["The gradients are for atoms at rest. Vzz is the tensor's principal value of largest size. A coupling is the size of eQVzz/h, for the isotope's tabulated quadrupole moment Q (Stone, IAEA, INDC(NDS)-0833, 2021). A site's number counts its element's sites in the structure's order.", "Spin–orbit coupling is left out, which can move the gradients at and beside Gd. In our tests it moved some heavy elements' by next to nothing, and Bi's in Bi₂Se₃ by over half.", "The gradient at Gd is less sure than the known error says: in our tests on three metals, Gd's was 0.4 to 1.6 times the measured one.", "The gradients are those of the magnetic state, whose order, uneven filling of the orbitals or slight distortion can give a site a gradient or an asymmetry that the structure's symmetry forbids. Where it makes a site's atoms differ, the largest is given. An NQR line leaves out the hyperfine field of that order, which would split it.", "The remaining notes are on the crystal's structure and ground state.", "The gap of a halide in r²SCAN+rVV10 is typically 25 to 35% too narrow, by our tests.", "r²SCAN+rVV10 can choose the wrong magnetic order, or give one to a crystal that really has none."], "caution": "Some of these results are doubtful; see the notes after them.", "structure": {"cell": {"a": 6.517, "b": 6.684, "c": 6.936, "alpha": 89.78, "beta": 88.49, "gamma": 80.25}, "sites": [["Na", "2i", 0.2234, 0.1899, 0.0434], ["Gd", "2i", 0.2114, 0.7014, 0.443], ["Cl", "2i", 0.0589, 0.497, 0.7504], ["Cl", "2i", 0.0861, -0.0042, 0.7177], ["Cl", "2i", 0.3987, 0.7833, 0.1233], ["Cl", "2i", 0.4221, 0.3032, 0.3836]], "relaxed_in": "r²SCAN+rVV10", "starting_structure": "a calculated one from the Materials Project"}, "values": {"sites": {"Na": {"Vzz_1e21_V_per_m2": -0.23, "asymmetry": 0.75, "isotope": "23Na", "quadrupole_coupling_size_MHz": 0.581, "highest_NQR_line_MHz": 0.317}, "Gd": {"Vzz_1e21_V_per_m2": -7.16, "asymmetry": 0.72, "isotope": "155Gd", "quadrupole_coupling_size_MHz": 220, "highest_NQR_line_MHz": 119}, "Cl1": {"Vzz_1e21_V_per_m2": -5.02, "asymmetry": 0.14, "Vzz_axis": "at 87° to its shortest bond (to Gd)", "isotope": "35Cl", "quadrupole_coupling_size_MHz": 9.91, "highest_NQR_line_MHz": 4.97}, "Cl2": {"Vzz_1e21_V_per_m2": -3.48, "asymmetry": 0.99, "isotope": "35Cl", "quadrupole_coupling_size_MHz": 6.88, "highest_NQR_line_MHz": 3.96}, "Cl3": {"Vzz_1e21_V_per_m2": 4.04, "asymmetry": 0.35, "Vzz_axis": "towards a neighbouring Gd", "isotope": "35Cl", "quadrupole_coupling_size_MHz": 7.98, "highest_NQR_line_MHz": 4.07}, "Cl4": {"Vzz_1e21_V_per_m2": -5.18, "asymmetry": 0.41, "Vzz_axis": "at 89° to its shortest bond (to Gd)", "isotope": "35Cl", "quadrupole_coupling_size_MHz": 10.2, "highest_NQR_line_MHz": 5.26}}}, "ground_state": {"method": "r²SCAN+rVV10", "program": "dft", "energy_above_hull_meV_per_atom": 8, "magnetic_order": "antiferromagnetic", "kind_of_order_is_decided_in_this_method": false}, "notes_on_the_results": {"notes": ["By Löwdin's projections, Cl1's p orbital along the axis of Vzz holds 1.90 electrons, and the two across it 1.81 each on average; Cl3's p orbital along the axis of Vzz holds 1.79 electrons, and the two across it 1.89 each on average; Cl4's p orbital along the axis of Vzz holds 1.89 electrons, and the two across it 1.80 each on average. These counts move charge from anions to cations, so they compare only between sites with like neighbours, and to about 0.03 electron. In our tests an imbalance of under 0.2 electron followed the gradient poorly.", "Where the asymmetry is near 1, Vzz's sign and axis say little.", "The remaining notes are on the crystal's structure and ground state.", "The magnetic order is undecided, since the lowest states are too close to rank with confidence."]}, "run_times": {"this_property": ["r²SCAN+rVV10 single point with electric field gradients (24 atoms, 72 k-points, spin-polarised): 52 s on 16 vCPUs (AMD EPYC).", "r²SCAN+rVV10 single point (24 atoms, 72 k-points, spin-polarised): 66 s on 16 vCPUs (AMD EPYC).", "Together these used 31 vCPU-minutes."]}}